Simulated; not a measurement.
{"formula": "Ca2La3N4", "space_group": "C2/m", "property": "Bader charges", "method": {"name": "r²SCAN, with Bader's analysis of the density", "program": "our DFT code", "known_error": "In our tests on over 100 crystals, our DFT code's and VASP's mean charges of an element differed by 0.01 e in the median, and by about 0.3 e at most, in perchlorates, where our DFT code's match a calculation with all the electrons."}, "notes": ["Sites are numbered by element in the order of the structure's list, and are given only where an element's atoms differ by 0.05 e or more.", "A Bader charge is not an oxidation state: in a salt it's usually smaller, and in an alloy it also counts how the atoms share the space.", "Our own script averages the atoms' charges, and gives any maximum of the density on a bond between two like atoms of a non-metal or metalloid to those atoms.", "Electrons between the atoms, as in an electride, count as an atom's unless the density has a maximum there.", "The remaining notes are on the crystal's structure and ground state.", "r²SCAN can give a metal moments that are too large, or that the real one lacks, and can choose the wrong order."], "caution": "The crystal's structure or ground state is in some doubt; see the notes after the results.", "values": {"mean_charges_e": {"Ca": 1.36, "La": 1.59, "N": -1.87}, "charges_of_unlike_sites_e": {"La1": 1.8, "La2": 1.48, "N1": -1.93, "N2": -1.82}, "mean_basin_volumes_Å3": {"Ca": 15.1, "La": 24.7, "N": 18.7}}, "structure": {"cell": {"a": 12.448, "b": 3.724, "c": 9.121, "beta": 122.18}, "sites": [["Ca", "4i", 0.3792, 0, 0.6133], ["La", "2a", 0, 0, 0], ["La", "4i", 0.1988, 0, 0.8005], ["N", "4i", 0.206, 0, 0.3006], ["N", "4i", 0.3916, 0, 0.0872]], "relaxed_in": "r²SCAN", "starting_structure": "a calculated one from the Alexandria database"}, "ground_state": {"method": "r²SCAN", "program": "our DFT code", "energy_above_hull_meV_per_atom": 25, "magnetic_order": "ferromagnetic", "kind_of_order_is_decided_in_this_method": false}, "notes_on_the_results": {"notes": ["The remaining notes are on the crystal's structure and ground state.", "The magnetic order is undecided, since a rougher run with opposed spins, which are slight within the atomic spheres, ended near or below parallel spins and wasn't followed up.", "The ground state's bands, in r²SCAN, touch or overlap only slightly, and that functional can close a real gap."]}, "run_times": {"this_property": ["Our DFT code, r²SCAN single point with Bader charges (9 atoms, 525 k-points, spin-polarised): 35 s on 16 vCPUs (AMD EPYC)."]}}